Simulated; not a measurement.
{"film": "RhAl", "face": "RhAl(110)", "precursor": "Rh(Me-amd)(CO)2", "co_reactants": ["Al(CH3)3"], "abbreviations": {"HMe-amd": "N,N'-dimethylacetamidine, C4H10N2", "Me-amd": "N,N'-dimethylacetamidinate, C4H9N2"}, "about": "A calculated cycle of thermal atomic layer deposition (ALD), in growth on one face of the film itself, so it says nothing of nucleation on another material. Its values are calculated, and use a measurement only where they say so. The precursor and the process may never have been tried, and volatility wasn't calculated. * marks an adsorbed species, (g) a gas and (s) a solid. Formulas show which atoms are joined, and no multiple bonds.", "caveat": "In rev-vdW-DF2's tests of this slab with Cl, CO and an adatom, a finer k-mesh than the energies' moved an energy of adsorption by up to 0.04 eV (2.3%), a wider cell (where the site was the same) by 0.009 eV (0.5%), and more held layers by 0.06 eV (3.7%), where the percentages are of those energies' mean size.", "series": ["Thermal ALD on RhAl(110) with Al(CH3)3, in which the metal's precursor changes", "Thermal ALD on RhAl(110) from Rh(Me-amd)(CO)2, in which the co-reactant changes", "Thermal ALD from Rh(Me-amd)(CO)2 and Al(CH3)3, in which the film or its face changes"], "conditions": "Rh(Me-amd)(CO)2 at 10 Pa for 2 s, then Al(CH3)3 at 100 Pa for 10 s, each followed by 5 s in vacuum. Single Al(CH3)3 units are in equilibrium with larger molecules, which are taken to land as such units with no barrier.", "method": {"slab": "The slab was cut from the crystal at rev-vdW-DF2's lattice (a = 2.990 Å), and is 6.4 Å thick, with its lowest 50% of atoms held and Al and Rh outermost. In rev-vdW-DF2 it had the lowest surface energy of 8 endings of 5 low-index faces that aren't polar, each in its smallest cell, at chemical potentials midway between those of the film's equilibria with its two neighbouring solids.", "dft": "Plane-wave PAW DFT in our DFT code. Each adsorbed fragment and each step was calculated alone on a slab about 11 to 14 Å wide. Learned potentials proposed poses and paths, and rev-vdW-DF2 gave the structures and the adsorbates' harmonic vibrations. r²SCAN+rVV10, optB88-vdW and RPBE are single points on those. optB88-vdW is close kin to rev-vdW-DF2, so their agreement shows little. RPBE has no dispersion, and can leave a molecule unbound on those structures, which acts as a false barrier to its landing, so its kinetics means little for bulky precursors.", "network": "The steps were listed by rule: the loss of each ligand, the scissions of small fragments, chosen transfers of H and of ligands, and the ways to volatile products. A step outside that list may be faster. A metal complex or silane that any of our cycles doses is taken only in the pose in which it lands, even where a step makes it on the face. Some have a form that is lower by 0.2 to about 2 eV, so such a step can be far too slow. A larger ligand breaks down only by the one or two routes that a rough search with the learned potential PET-MAD found easiest, and takes H in one order. That choice matters: for one Ru precursor, adding other cycles' carbon fragments cut the growth 7 to 600 times, and the precursor's own deposition thousands of times. The co-reactant by itself runs on all this cycle's steps, which depend on the precursor's ligands, so its own deposit, and whether growth counts as self-limited, can differ greatly between cycles on one face.", "rates": "Harmonic transition-state theory, on the adsorbates' own modes less a saddle's lowest, with those under 50 cm⁻¹ raised to that, and ideal gases with their full entropy. There's no tunnelling, and equivalent paths count once. Diffusion and a molecule's landing in its adsorbed state are assumed to have no barrier. An atom joins or leaves a solid, with no barrier, as a bare adatom. On a flat face a lone one usually lies well above the solid, so the last ligand may leave more easily at a real step or island. A metal atom can also do so with one of the face's O, as at a kink, and in a further run with one halogen. Either can give etching, which may or may not be real. Where DFT's layers of a compound film's own elements, or of Al or Zn, gather into islands, atoms also pass straight between those and the solids, which can speed etching as well as growth, though a step's values are a lone adatom's. Other atoms first have to leave theirs.", "simulation": "Our own mean-field rate equations, with 15 sites a nm² and nothing fitted to measurements, ran from the clean face for up to 100 cycles. Residues can go on building up for thousands, so even a growth that isn't marked as still changing may later fall, or stop. By-products never return, one with a metal, Si or B but no C or H leaves no faster than its vapour pressure in that functional allows (where it isn't also a reactant, and the calculated solids and 100 Pa of O2 can make it up; RPBE's is often many powers of ten above the others', and can give false etching), and the face keeps its structure. In a cycle, residues stay on top and block the face, and a solid that their chemical potentials favour is only noted. The precursor was also run by itself, on the steps that all its cycles on this face share, and once more with its metal's carbides, nitrides, oxides and phosphides free to grow and one atomic layer of the film within reach. Any carbon of its own can also become graphite, with no barrier, in a third such run, and in no other. In those three its own O, and its N except on a nitride, are crowded as its other fragments are. No other solid has a surface of its own, so the model can miss the growth of an oxide that ends a real window. The cycles ended sooner only where they repeated exactly, or were very slow to integrate. Any others are marked as still changing if their deposit varied by over 5% plus 0.005 atoms a nm² in the last 30, unless they swing. A swing's mean can depend on the time steps. The metal and each calculated compound of the film's two elements can grow, with no barrier to nucleation or to mixing, though a bare metal atom reaches a compound only through its pure solid, and one atomic layer of the earlier film can react in each cycle, or in the whole of a reactant's run by itself. Many windows rest on that depth. Bare foreign adatoms that are under 1e-20 a site name no solid, unless the face also holds islands of them, or bare carbon chains.", "crowding": "A fragment's binding weakens as in DFT's layers of it, or of one with the same two or more atoms other than H, and steeply beyond the densest, which a small cell can make too sharp for a large ligand. Any other, and NH3, is raised by the layer's spreading pressure times its van der Waals footprint, and if it's volatile by at most its binding. Any attraction in DFT's layers is left out, unless single atoms gather into islands. A gas with a calculated vapour pressure counts as volatile above 1e-4 Pa, a sharp switch that can itself start or stop the growth. Only this cycle's own layers lend their curves, so another cycle on this face may crowd the same fragment differently. A molecule that may lie on top of the layer takes almost no room, so one that evaporates slowly can pile up past a layer. A metal complex's saddle is raised as its reactants are, and any other by the mean of its two sides. There are no hydrogen bonds between unlike species, so NH3 and H2O are hindered too much. In 5678 of our rev-vdW-DF2 calculations of a fragment or a saddle in a layer of another, made after this rule was chosen, the mean rise was 0.52 eV, and 0.80 eV by this rule, whose mean error was 0.50 eV (77% of the rises' mean size). 40% of those layers were of O, CO, Cl or F, and 75% on pure metals. A full layer can jam, since a step's products need their whole size in it, which can give a false lack of growth. Growth can be very sensitive to those sizes: making one residue 7% smaller cut one cycle's a hundredfold, and giving fragments that differ only in H their own sizes, in place of one, moved some onsets by over 200 K, in several functionals alike. The model also assumes that H crowds only H, that bare metal atoms crowd only each other, that a co-reactant's own O, N, halogen, Si, B, Al or Zn species crowd only each other (but for O beside a halide or oxide precursor), and that all the rest crowd each other. In DFT's layers those groups do crowd each other. The assumption stands in for a real layer's defects and for reactions on top of it, so the groups' amounts can add up to more than a real face holds. One further run has a single group. Where a layer was calculated in two cells, and its lone fragment binds more strongly in the wider one than in the narrower, that gain counts as part of the crowding here, also for the fragments that take its curve, and so isn't in the printed steps."}, "checks_against_measurements": ["This model missed our pass mark against published processes (70% of each outcome right, and temperatures within 50 K, better than guessing their median and 75% in order). So did an earlier version, whose cases guided its changes. It ran at its own doses, on flat faces, and is fitted to no case, but wasn't built blind to any. Growth counted, self-limited or not, at any temperature that the paper tried, unless one foreign solid stayed favoured. The figures are rev-vdW-DF2's. Its new cases are too few for a pass. Of 6 processes that grew the metal, it grew it in 3, but all of those are just old cases with one more dose. In 6 that grew an oxide or a nitride, it grew no metal, but nothing else either. For 7 precursors, its temperatures of decomposition were a mean 219 K from the published ones (42% of the absolute temperature; +162 K with its sign), or 120 K (23%; +40 K) if their carbon can become graphite, against 85 K for guessing their median. Many of the published ones are only upper bounds, and one is disputed. On the old cases, which are no test of the changes, it grew the metal in 19 of the 24 that did (RPBE in 4, and rev-vdW-DF2 in 2 if every adsorbate crowds every other), and wrongly in 3 of the 11 that didn't. It was off by 78 K (16%; +58 K) in 18 lowest reported temperatures of growth, against 47 K for guessing, and by 267 K (50%; +255 K) in 8 of decomposition, or 126 K (24%; +37 K) with graphite, against 86 K. Temperatures outside 50 to 650 °C count as those ends, and without graphite 9 of the 15 precursors didn't decompose below 650 °C. Most of the processes that grew the metal burn the ligands of Ru, Rh or Ir, and none confirms the model's growth from a chloride, or of a silicide or an aluminide.", "Against the tabulated enthalpies of 26 whole reactions of 12 precursors (halides, carbonyls and RuO₄), for each molecule of precursor, the mean absolute error was 1.57 eV (47% of the mean size) in rev-vdW-DF2, 1.59 (47%) in r²SCAN+rVV10, 1.94 (57%) in optB88-vdW and 1.76 (52%) in RPBE. Every one was too far uphill in every method, so the methods' spread doesn't show this error. VASP repeated three of them in all but RPBE, and was a further 0.05 to 0.36 eV uphill (2% to 13% of the error). In rev-vdW-DF2, 93 differences between them of over 0.3 eV (5.1 on average) were 15% off, and 95% had the right sign. So rev-vdW-DF2 missed our pass mark (0.5 eV and 15%). For 3 that burn two precursors' ligands, the mean absolute error was 5.53 eV (8.9% of the mean size) in rev-vdW-DF2, 4.46 (7.1%) in r²SCAN+rVV10, 5.67 (9.1%) in optB88-vdW and 4.88 (7.8%) in RPBE. So rev-vdW-DF2 missed our pass mark (the same).", "Against 15 barriers of small molecules on Ru, Rh, Ir and NiAl, derived from measurements (three are those of functionals that match molecular beams, one of them RPBE), the mean absolute error was 0.41 eV (46% of the mean size) in rev-vdW-DF2, 0.50 (55%) in r²SCAN+rVV10, 0.35 (39%) in optB88-vdW and 0.16 (18%) in RPBE. On average rev-vdW-DF2 put the 7 from the gas 0.56 eV (77%) too low, the 5 splittings on the surface 0.29 eV (31%) too low and the 3 recombinations 0.28 eV (22%) too high. In rev-vdW-DF2, 29 differences between them of over 0.2 eV (0.87 on average) were 58% off, and 86% had the right sign. So rev-vdW-DF2 missed our pass mark (0.2 eV and 25%, with differences under 50% off and 85% right in sign). RPBE met it. Trends between faces are barely tested. No measured case had a halogen, a precursor or a large ligand, or was on Mo or a silicide.", "Against 9 binding energies of H, O and small molecules on Ru, Rh and Ir, derived from measurements, the mean absolute error was 0.33 eV (29% of the mean size) in rev-vdW-DF2, 0.49 (43%) in r²SCAN+rVV10, 0.33 (29%) in optB88-vdW and 0.29 (25%) in RPBE. In rev-vdW-DF2, all of them were too strong. RPBE's error is mostly that of NH₃ and two alkanes, which it binds too weakly or not at all. In rev-vdW-DF2, 7 differences between them of over 0.2 eV (0.61 on average) were 25% off, and 100% had the right sign. So rev-vdW-DF2 missed our pass mark (0.2 eV and 25%, with differences under 50% off and 85% right in sign). Trends between faces are barely tested. No measured case had a halogen, a precursor or a large ligand, or was on Mo or a compound."], "this_network": {"fragments": 73, "steps": {"with a saddle": 118, "with an estimated top": 2}, "layers": 20}, "how_steps_are_given": "Each functional's list is the reaction energy and the barrier (electronic, in eV), and log10 of the rate constant per second at 200, 300 and 400 °C. All are for the bare face, and count from reactants that lie apart, so crowding changes them. A rate is the constant times each reactant's coverage, and a landing's is for one site at its dose's pressure. The bonds and the prefactor are rev-vdW-DF2's, and the prefactor goes with the electronic barrier at 300 °C. The lists of fastest steps rank only scissions, chosen transfers and desorption, and not additions or most other reverse steps, which may be faster.", "cycle": {"simulation": "rev-vdW-DF2's at 75 °C", "outcome": "unlimited growth, off the film's composition, with solid C favoured", "its last cycle's balance for each Rh atom, to two figures, without traces but with side reactions, which an endless supply of gas can make huge": "Rh(Me-amd)(CO)2(g) → Rh(s) + 0.98 CH3NC(CH3)NCH2(g) + 2 CO(g) + 0.48 H2(g)", "doubt": "For its gases to leave at 75 °C, the model's crowding has to weaken their binding: CH3NC(CH3)NCH2's by at least 1.1 eV. On a real face they may stay, or react in another way.", "route": "One closed route along that cycle's net flows, for one unit of Rh. Others run beside it, so its net reaction needn't be the balance. On balance this route takes up no Al(CH3)3.", "net": {"reaction": "Rh(Me-amd)(CO)2(g) → Rh(s) + CH3NC(CH3)NCH2(g) + 2 CO(g) + 1/2 H2(g)", "electronic energy, and free energy at 200, 300 and 400 °C with each gas at 1 bar, in eV": {"rev-vdW-DF2": [2.49, 0.56, 0.22, -0.12], "r²SCAN+rVV10": [2.68, 0.76, 0.41, 0.07], "optB88-vdW": [2.44, 0.52, 0.17, -0.17], "RPBE": [2.4, 0.48, 0.14, -0.2]}, "agreement": "The functionals agree on the sign at 300 °C, where they differ by up to 0.27 eV, or 115% of its mean size.", "by_other_methods": {"about": "Enthalpy at 298 K, partly from measurement. The gases and the solid's free atoms are in each method, in Gaussians, with rev-vdW-DF2's vibrations. The atoms condense by their elements' measured enthalpies of sublimation (CRC Handbook, 2000), and a compound forms from its elements in rev-vdW-DF2. It has no spin–orbit coupling, whose lowering of a heavy atom would put deposition further downhill. No rate or simulation uses it. Against the tabulated enthalpies of 12 reductions of gaseous halides and oxides by H₂, the mean absolute error was 0.46 eV (20% of the mean size) in ωB97M-V, 0.55 (23%) in ωB97M(2) and 0.35 (15%) in CCSD(T). So ωB97M-V missed our pass mark (0.5 eV and 15%). On the 26 reactions by which the slabs' methods were checked, the mean absolute error was 0.72 eV (21% of the mean size) in ωB97M-V, 0.85 (25%) in ωB97M(2) and 0.32 (9.4%) in CCSD(T). On the 3 that burn ligands, the mean absolute error was 1.68 eV (2.7% of the mean size) in ωB97M-V, 1.68 (2.7%) in ωB97M(2) and 0.32 (2.1%) in CCSD(T) (on the 1 that gave a value). No scored case had Rh or Ir.", "enthalpy_at_25_°C_eV": {"CCSD(T)": 1.55, "ωB97M-V": 1.14, "ωB97M(2)": 1.81}}}, "doses": [{"dose": "Rh(Me-amd)(CO)2", "sum": "Rh(Me-amd)(CO)2(g) → Rh(s) + CH3NC(CH3)NCH2(g) + 2 CO(g) + 1/2 H2(g)", "steps": [{"step": "Rh(Me-amd)(CO)2(g) → Rh(Me-amd)(CO)2*", "rev-vdW-DF2": [-3.02, 0.0, 3.7, 3.7, 3.6], "r²SCAN+rVV10": [-3.42, 0.0, 3.7, 3.7, 3.6], "optB88-vdW": [-3.05, 0.0, 3.7, 3.7, 3.6], "RPBE": [-1.01, 0.0, 3.7, 3.7, 3.6]}, {"step": "Rh(Me-amd)(CO)2* → Rh(CO)2* + Me-amd*", "rev-vdW-DF2": [-0.73, 0.07, 12.2, 12.4, 12.4], "r²SCAN+rVV10": [-0.75, 0.09, 12.0, 12.2, 12.3], "optB88-vdW": [-0.72, 0.04, 12.6, 12.7, 12.7], "RPBE": [-0.83, 0.02, 12.8, 12.8, 12.8], "bonds_at_the_saddle": "Rh–N 2.59 Å", "log10_prefactor": 13.0}, {"step": "Me-amd* → CH3NC(CH3)NCH2* + H*", "rev-vdW-DF2": [-0.12, 0.69, 6.5, 7.6, 8.3], "r²SCAN+rVV10": [-0.16, 0.66, 6.8, 7.8, 8.5], "optB88-vdW": [-0.02, 0.79, 5.4, 6.6, 7.5], "RPBE": [0.13, 0.91, 4.2, 5.6, 6.7], "bonds_at_the_saddle": "C–H 1.54 Å", "log10_prefactor": 13.6}, {"step": "CH3NC(CH3)NCH2* → CH3NC(CH3)NCH2(g)", "rev-vdW-DF2": [2.6, 2.6, -7.7, -3.0, 0.2], "r²SCAN+rVV10": [2.86, 2.86, -10.5, -5.3, -1.7], "optB88-vdW": [2.6, 2.6, -7.7, -3.0, 0.2], "RPBE": [1.14, 1.14, 7.9, 9.8, 11.2], "log10_prefactor": 19.8}, {"step": "Rh(CO)2* → Rh(CO)* + CO*", "rev-vdW-DF2": [0.37, 0.65, 6.3, 7.5, 8.4], "r²SCAN+rVV10": [0.34, 0.61, 6.8, 8.0, 8.8], "optB88-vdW": [0.32, 0.63, 6.5, 7.7, 8.5], "RPBE": [0.16, 0.62, 6.7, 7.8, 8.6], "bonds_at_the_saddle": "Rh–C 2.63 Å", "log10_prefactor": 13.3}, {"step": "Rh(CO)* → Rh* + CO*", "rev-vdW-DF2": [0.17, 0.42, 8.1, 8.8, 9.4], "r²SCAN+rVV10": [0.16, 0.38, 8.6, 9.2, 9.7], "optB88-vdW": [0.18, 0.46, 7.7, 8.5, 9.1], "RPBE": [0.15, 0.56, 6.6, 7.6, 8.4], "bonds_at_the_saddle": "Rh–C 2.50 Å", "log10_prefactor": 12.6}, {"step": "CO* → CO(g)", "times": "2", "rev-vdW-DF2": [1.88, 1.88, -3.6, -0.3, 2.0], "r²SCAN+rVV10": [2.06, 2.06, -5.5, -1.9, 0.7], "optB88-vdW": [1.81, 1.81, -2.9, 0.3, 2.5], "RPBE": [1.52, 1.52, 0.2, 2.9, 4.7], "log10_prefactor": 16.3}, {"step": "2 H* → H2*", "times": "1/2", "rev-vdW-DF2": [0.47, 0.48, 7.8, 8.9, 9.7], "r²SCAN+rVV10": [0.49, 0.49, 7.6, 8.8, 9.6], "optB88-vdW": [0.45, 0.48, 8.0, 9.1, 9.9], "RPBE": [0.43, 0.45, 8.3, 9.3, 10.0], "bonds_at_the_saddle": "H–H 1.18 Å", "log10_prefactor": 13.2}, {"step": "H2* → H2(g)", "times": "1/2", "rev-vdW-DF2": [0.52, 0.52, 9.4, 10.3, 10.9], "r²SCAN+rVV10": [0.71, 0.71, 7.3, 8.5, 9.4], "optB88-vdW": [0.41, 0.41, 10.5, 11.2, 11.6], "RPBE": [0.3, 0.3, 11.7, 12.1, 12.5], "log10_prefactor": 14.8}, {"step": "Rh* → Rh(s)", "reaction_energy_eV": {"rev-vdW-DF2": -1.04, "r²SCAN+rVV10": -1.07, "optB88-vdW": -0.93, "RPBE": -0.76}}]}]}, "competing_reactions": {"fastest_steps_of_each_reactant_and_ligand": {"Rh(Me-amd)(CO)2*": [{"step": "Rh(Me-amd)(CO)2* → Rh(CO)2* + Me-amd*", "values": "as above"}, {"step": "Rh(Me-amd)(CO)2* → Rh(Me-amd)(CO)* + CO*", "rev-vdW-DF2": [-0.73, 8.4, 9.3, 10.0], "r²SCAN+rVV10": [-0.8, 8.3, 9.3, 9.9], "optB88-vdW": [-0.68, 0.56, 8.0, 9.0, 9.7], "RPBE": [-0.7, 0.25, 11.3, 11.7, 12.0], "bonds_at_the_saddle": "Rh–C 2.89 Å", "log10_prefactor": 13.9}, {"step": "Rh(Me-amd)(CO)2* → Rh(CH3NC(CH3)NCH2)(CO)2* + H*", "rev-vdW-DF2": [-0.17, 6.2, 7.6, 8.6], "r²SCAN+rVV10": [-0.25, 0.92, 5.7, 7.2, 8.3], "optB88-vdW": [-0.05, 0.97, 5.3, 6.8, 7.9], "RPBE": [0.0, 0.77, 7.3, 8.5, 9.4], "bonds_at_the_saddle": "C–H 2.00 Å", "log10_prefactor": 15.3}, {"step": "Rh(Me-amd)(CO)2* → Rh(Me-amd)(CO)2(g)", "rev-vdW-DF2": [3.02, 3.02, -11.5, -6.0, -2.2], "r²SCAN+rVV10": [3.42, 3.42, -15.7, -9.5, -5.1], "optB88-vdW": [3.05, 3.05, -11.8, -6.2, -2.4], "RPBE": [1.01, 1.01, 10.0, 11.7, 12.9], "log10_prefactor": 20.6}], "Al(CH3)3*": [{"step": "Al(CH3)3* → Al(CH3)2* + CH3*", "rev-vdW-DF2": [-0.13, 0.0, 13.0, 13.1, 13.1], "r²SCAN+rVV10": [-0.29, 0.0, 13.0, 13.1, 13.1], "optB88-vdW": [-0.01, 0.03, 12.8, 12.8, 12.8], "RPBE": [-0.05, 0.02, 12.9, 12.9, 12.9], "bonds_at_the_saddle": "Al–C 3.10 Å", "log10_prefactor": 13.1}, {"step": "Al(CH3)3* → Al(CH3)3(g)", "rev-vdW-DF2": [1.47, 1.47, 2.9, 5.4, 7.2], "r²SCAN+rVV10": [1.67, 1.67, 0.7, 3.7, 5.7], "optB88-vdW": [1.43, 1.43, 3.3, 5.8, 7.5], "RPBE": [0.42, 0.42, 13.0, 13.1, 13.1], "log10_prefactor": 18.3}], "Me-amd*": [{"step": "Me-amd* → CH3NC(CH3)NCH2* + H*", "values": "as above"}], "CO*": [{"step": "CO* → CO(g)", "values": "as above"}, {"step": "CO* → C* + O*", "rev-vdW-DF2": [1.41, 2.69, -16.0, -11.1, -7.7], "r²SCAN+rVV10": [1.41, 2.88, -17.9, -12.7, -9.0], "optB88-vdW": [1.26, 2.67, -15.8, -10.9, -7.5], "RPBE": [1.98, 3.08, -20.1, -14.5, -10.6], "bonds_at_the_saddle": "C–O 1.78 Å", "log10_prefactor": 12.6}], "CH3*": [{"step": "CH3* → CH2* + H*", "rev-vdW-DF2": [0.26, 0.64, 7.1, 8.1, 8.9], "r²SCAN+rVV10": [0.29, 0.7, 6.5, 7.6, 8.4], "optB88-vdW": [0.32, 0.71, 6.4, 7.5, 8.4], "RPBE": [0.34, 0.7, 6.5, 7.7, 8.5], "bonds_at_the_saddle": "C–H 1.73 Å", "log10_prefactor": 13.8}, {"step": "CH3* → CH3(g)", "rev-vdW-DF2": [1.93, 1.93, -3.2, 0.2, 2.5], "r²SCAN+rVV10": [1.9, 1.9, -2.9, 0.4, 2.7], "optB88-vdW": [1.83, 1.83, -2.2, 1.0, 3.3], "RPBE": [1.36, 1.36, 2.9, 5.2, 6.8], "log10_prefactor": 17.1}]}, "the_precursor_alone": {"about": "One dose and purge of the precursor on the clean face at 400 °C, in rev-vdW-DF2's simulation.", "gases_given_off_less_taken_up_per_nm2": {"CO(g)": 85000, "Rh(Me-amd)(CO)2(g)": -43000, "CH3NC(CH3)NCH2(g)": 23000, "H2(g)": 22000, "HCN(g)": 20000, "CH3CHNCH3(g)": 19000, "C2H2(g)": 350}, "left_on_each_nm2": {"CN*": 2.1, "C2*": 1.7}, "one_of_its_routes": "Rh(Me-amd)(CO)2(g) → Rh(s) + CH3NC(CH3)NCH2(g) + 2 CO(g) + 1/2 H2(g)", "steps": [{"step": "Rh(Me-amd)(CO)2(g) → Rh(Me-amd)(CO)2*", "values": "as above"}, {"step": "Rh(Me-amd)(CO)2* → Rh(CO)2* + Me-amd*", "values": "as above"}, {"step": "Me-amd* → CH3NC(CH3)NCH2* + H*", "values": "as above"}, {"step": "CH3NC(CH3)NCH2* → CH3NC(CH3)NCH2(g)", "values": "as above"}, {"step": "Rh(CO)2* → Rh(CO)* + CO*", "values": "as above"}, {"step": "Rh(CO)* → Rh* + CO*", "values": "as above"}, {"step": "CO* → CO(g)", "times": "2", "values": "as above"}, {"step": "2 H* → H2*", "times": "1/2", "values": "as above"}, {"step": "H2* → H2(g)", "times": "1/2", "values": "as above"}, {"step": "Rh* → Rh(s)", "values": "as above"}]}, "by_thermodynamics": {"about": "Each reactant's most favourable overall reaction by itself or with the film, whatever its rate, among the calculated solids and this network's gases, by rev-vdW-DF2's free energy at 300 °C.", "Rh(Me-amd)(CO)2": {"reaction": "10/3 RhAl(s) + Rh(Me-amd)(CO)2(g) → 2/3 Al2O3(s) + 2 AlN(s) + 13/3 Rh(s) + 15/4 C(s) + 9/4 CH4(g)", "electronic energy, and free energy at 200, 300 and 400 °C with each gas at 1 bar, in eV": {"rev-vdW-DF2": [-8.71, -8.67, -8.63, -8.59], "r²SCAN+rVV10": [-9.31, -9.28, -9.24, -9.19], "optB88-vdW": [-9.51, -9.48, -9.44, -9.39], "RPBE": [-5.64, -5.6, -5.56, -5.52]}, "agreement": "The functionals agree on the sign at 300 °C, where they differ by up to 3.88 eV, or 47% of its mean size."}, "Al(CH3)3": {"reaction": "Al(CH3)3(g) → 1/4 Al4C3(s) + 9/4 CH4(g)", "electronic energy, and free energy at 200, 300 and 400 °C with each gas at 1 bar, in eV": {"rev-vdW-DF2": [-1.58, -1.92, -1.98, -2.05], "r²SCAN+rVV10": [-1.71, -2.04, -2.11, -2.17], "optB88-vdW": [-1.54, -1.87, -1.94, -2.01], "RPBE": [-1.28, -1.62, -1.69, -1.75]}, "agreement": "The functionals agree on the sign at 300 °C, where they differ by up to 0.42 eV, or 22% of its mean size."}}, "decomposition_in_the_gas": {"method": "Single points in Gaussian bases in our DFT code, on PBE0-D3(BJ) structures, for the single steps that a search with the learned potential OrbMol-v2 found likeliest. Saddles have transition-state theory's rates, and bonds that break without one a ceiling, from rejoining at every collision. The rates are for 10 Pa of the vapour in 100 Pa of N2, and are forward ones alone, so less is lost where the products rejoin. Surfaces, chains and routes of several steps aren't counted, and can be far faster. Against 5 measured rates of silanes' and aluminium alkyls' eliminations at high pressure, the rates were off by a mean factor of 18.1 in ωB97M-V, 19.8 in PBE0-D3(BJ) and 86.0 in r²SCAN-D4. As free-energy barriers, in ωB97M-V, 8 differences between them of over 0.2 eV (0.68 on average) were 29% off, and 100% had the right sign. So ωB97M-V missed our pass mark (tenfold, with differences under 50% off and 85% right in sign). No transition metal's rate was checked, nor the slowing at low pressure. These rates aren't in the simulation.", "Rh(Me-amd)(CO)2": {"fastest_at_400_°C": "Rh(Me-amd)(CO)2 → Rh(Me-amd)(CO) + CO", "log10 of a ceiling on the calculated channels' forward rate per second at 200, 300 and 400 °C": {"ωB97M-V": [-3.4, 0.4, 3.0], "PBE0-D3(BJ)": [-6.4, -2.1, 0.9], "r²SCAN-D4": [-8.4, -3.7, -0.4], "ωB97M(2)": [-6.0, -1.8, 1.2], "CCSD(T)": [-5.2, -1.1, 1.8]}}, "Al(CH3)3": {"fastest_at_400_°C": "Al(CH3)3 → Al(CH3)2 + CH3", "log10 of a ceiling on the calculated channels' forward rate per second at 200, 300 and 400 °C": {"ωB97M-V": [-21.6, -14.8, -9.9], "PBE0-D3(BJ)": [-18.9, -12.6, -8.1], "r²SCAN-D4": [-17.6, -11.4, -7.1], "ωB97M(2)": [-21.1, -14.3, -9.6], "CCSD(T)": [-20.3, -13.7, -9.0]}}}}, "simulated_growth": {"about": "Simulated every 25 °C. Growth is the metal's atoms a nm² in the last cycle, and counts from 0.15. It's unlimited, as in chemical vapour deposition, if it's over 30 or if a dose of the precursor by itself still deposits over a quarter as much after 200 to 1,900 s of it, on the shared steps, which lack any traps or routes that this cycle's add. That deposit may then still be changing, by tenfold or more. What one reactant deposits otherwise is named at about that share, and etching is a net loss of the metal. Such rates assume an endless supply of gas. Self-limited growth needn't be saturated, since the cycle may clear the residues that stop a reactant by itself. A window is where growth is self-limited, the metal's share of the deposit is within 9 at.% of the film's, the precursor doesn't go on depositing with its residues, and no foreign solid is named. One is named only if it's favoured at the end of every dose (in unlimited growth, of the precursor's), among the elements and the incomplete set of compounds, nearly all binary, that were calculated. The face also has to hold over one atom a nm² of each of its foreign elements, even if only in whole ligands, so a solid may be favoured within a window too. Of several, the one that gains most for each of its atoms is named, though another may be more stable. Where the cycles swing, and no solid passes that test in all of them, one that passes it in over half of them is named. All four functionals put every checked deposition from a halide, a carbonyl or RuO4 too far uphill, by about half of its enthalpy's mean size, so a lack of growth, or etching, may be false even where they agree.", "doubt": "Any metal from the precursor by itself grows at this compound face's rates, though it would soon cover the face, so such growth may be false. As the precursor lands, a ligand already lets go of much of its hold on the metal, so its binding includes that, and its first barriers aren't those of the whole molecule. Whether a search finds such a form is partly chance, and can make similar precursors' binding differ by over 2 eV. The precursor's carbon has no sink in the model's main runs, so any that stays shuts the face, and limits the growth by assumption. A lack of deposition by the precursor alone, or a window's upper end, is therefore no sign that it's stable. In the other limit, if its carbon can also become graphite with no barrier, which may be too easy, the precursor alone first goes on depositing at 100 °C in rev-vdW-DF2. Only bare C atoms and chains become graphite, so any other fragments can jam the face, and delay that by over 100 K.", "rev-vdW-DF2": {"outcomes": {"50 °C": "no growth of RhAl, with solid C favoured", "75 to 425 °C": "unlimited growth, off the film's composition, with solid C favoured", "450 to 475 °C": "unlimited growth, with solid C favoured", "500 to 550 °C": "unlimited growth, off the film's composition, with solid C favoured", "575 °C": "no growth of RhAl, with solid C favoured; the co-reactant by itself, from the clean face, goes on depositing its own metal", "600 to 650 °C": "the cycles deposit an excess of the co-reactant's metal, with solid C favoured; the co-reactant by itself, from the clean face, goes on depositing its own metal"}, "°C": [100, 150, 200, 250, 300, 350, 400], "Rh in a cycle": [1.5, 30, 550, 4800, 18000, 30000, 42000], "Al in a cycle": [0, 0, 0.16, 1.1, 30, 260, 1800], "Rh from the precursor alone, with no sink for its carbon": [0.78, 30, 560, 4800, 18000, 30000, 42000], "Rh from the precursor alone, if its residues can form solids, and its carbon graphite, with no barrier": [0.78, 31, 570, 4800, 18000, 30000, 52000], "atoms from Al(CH3)3 alone, in one dose after a long exposure of the clean face": [0, 0, 0.025, 0.086, 0.56, 3.0, 13], "C left in broken ligands by its first dose": [0.016, 0.83, 3.4, 4.8, 4.7, 4.8, 5.6], "at_50_°C_where_the_cycles_give_no_growth": {"left_on_each_nm2": {"Al(CH3)*": 5.6, "Rh(CO)2*": 3.5, "Al(Me-amd)*": 0.23, "H*": 0.13}, "most_limiting_step": "Rh(CO)* → Rh* + CO*, in the dose and purge of Al(CH3)3. Its barrier on the bare face is 0.42 eV. Made ten times faster both ways, it raises the growth a few cycles later from 0.011 to 0.028, the most of 8 tried that pile up no residue. Over the last 20 of 200 more cycles the mean growth is 0.028 with that haste, and 0.011 without. It makes a bare adatom, which real growth may not need."}}, "r²SCAN+rVV10": {"outcomes": {"50 °C": "no growth of RhAl, with solid C favoured", "75 °C": "no growth of RhAl", "100 to 150 °C": "unlimited growth, off the film's composition, with solid Al2O3 favoured", "175 to 500 °C": "unlimited growth, off the film's composition, with solid C favoured", "525 °C": "unlimited growth, with solid C favoured", "550 to 575 °C": "unlimited growth, off the film's composition, with solid C favoured", "600 to 625 °C": "no growth of RhAl, with solid C favoured; the co-reactant by itself, from the clean face, goes on depositing its own metal", "650 °C": "the cycles deposit an excess of the co-reactant's metal, with solid C favoured; the co-reactant by itself, from the clean face, goes on depositing its own metal"}, "°C": [100, 150, 200, 250, 300, 350, 400], "Rh in a cycle": [0.84, 17, 360, 5000, 37000, 97000, 120000], "Al in a cycle": [0, 0, 0.0091, 0.2, 1.1, 35, 250], "Rh from the precursor alone, with no sink for its carbon": [0.4, 17, 360, 5000, 37000, 97000, 120000], "Rh from the precursor alone, if its residues can form solids, and its carbon graphite, with no barrier": [0.4, 17, 360, 5000, 37000, 97000, 120000], "atoms from Al(CH3)3 alone, in one dose after a long exposure of the clean face": [0, 0, 0, 0.025, 0.18, 1.3, 5.9], "still_changing_in_the_last_cycle": "600 °C", "C left in broken ligands by its first dose": [0.013, 0.021, 0.12, 0.62, 2.2, 4.3, 4.6], "at_75_°C_where_the_cycles_give_no_growth": {"left_on_each_nm2": {"Al(CH3)*": 6.8, "Rh(CO)2*": 3.4, "H*": 1.1, "Al(Me-amd)*": 0.44}, "most_limiting_step": "Rh(CO)* → Rh* + CO*, in the dose and purge of Al(CH3)3. Its barrier on the bare face is 0.38 eV. Made ten times faster both ways, it raises the growth a few cycles later from 0.086 to 0.27, the most of 5 tried that pile up no residue. Over the last 20 of 200 more cycles the mean growth is 0.27 with that haste, and 0.086 without. It makes a bare adatom, which real growth may not need."}}, "optB88-vdW": {"outcomes": {"50 °C": "no growth of RhAl, with solid C favoured", "75 to 400 °C": "unlimited growth, off the film's composition, with solid C favoured", "425 to 450 °C": "unlimited growth, with solid C favoured", "475 to 525 °C": "no growth of RhAl, with solid C favoured", "550 to 600 °C": "no growth of RhAl, with solid C favoured; the co-reactant by itself, from the clean face, goes on depositing its own metal", "625 to 650 °C": "the cycles deposit an excess of the co-reactant's metal, with solid C favoured; the co-reactant by itself, from the clean face, goes on depositing its own metal"}, "°C": [100, 150, 200, 250, 300, 350, 400], "Rh in a cycle": [3.0, 22, 240, 1200, 6100, 12000, 9800], "Al in a cycle": [0, 0, 0.07, 2.1, 25, 220, 1600], "Rh from the precursor alone, with no sink for its carbon": [1.7, 24, 250, 1600, 6800, 13000, 11000], "Rh from the precursor alone, if its residues can form solids, and its carbon graphite, with no barrier": [1.7, 26, 250, 1800, 7000, 14000, 24000], "atoms from Al(CH3)3 alone, in one dose after a long exposure of the clean face": [0, 0, 0, 0.011, 0.062, 0.027, 0.011], "still_changing_in_the_last_cycle": "175, 450 and 500 °C", "where_the_layer_swings_from_cycle_to_cycle_so_that_the_last_ones'_mean_is_given": "225 and 425 °C", "C left in broken ligands by its first dose": [0.2, 8.6, 13, 4.9, 4.9, 5.2, 7.5], "at_50_°C_where_the_cycles_give_no_growth": {"left_on_each_nm2": {"Al(CH3)*": 4.4, "Rh(CO)2*": 3.4, "Al(Me-amd)*": 0.84}, "most_limiting_step": "Rh(CO)* → Rh* + CO*, in the dose and purge of Rh(Me-amd)(CO)2. Its barrier on the bare face is 0.46 eV. Made ten times faster both ways, it raises the growth a few cycles later from 0.037 to 0.11, the most of 2 tried that pile up no residue. Over the last 20 of 200 more cycles the mean growth is 0.1 with that haste, and 0.038 without. It makes a bare adatom, which real growth may not need."}}, "RPBE": {"outcomes": {"50 °C": "no growth of RhAl, with solid C favoured", "75 to 425 °C": "unlimited growth, off the film's composition, with solid C favoured", "450 to 550 °C": "no growth of RhAl, with solid C favoured", "575 to 625 °C": "no growth of RhAl, with solid C favoured; the co-reactant by itself, from the clean face, goes on depositing its own metal", "650 °C": "the cycles deposit an excess of the co-reactant's metal, with solid C favoured; the co-reactant by itself, from the clean face, goes on depositing its own metal"}, "°C": [100, 150, 200, 250, 300, 350, 400], "Rh in a cycle": [2.5, 61, 600, 2700, 9000, 18000, 33000], "Al in a cycle": [0, 0, 0, 0, 0.027, 0.015, 0.03], "Rh from the precursor alone, with no sink for its carbon": [2.5, 62, 600, 2700, 9000, 18000, 33000], "Rh from the precursor alone, if its residues can form solids, and its carbon graphite, with no barrier": [2.5, 62, 600, 2700, 9000, 18000, 34000], "still_changing_in_the_last_cycle": "450 to 475, 525 and 650 °C", "C left in broken ligands by its first dose": [0, 0, 0, 0.0087, 0.13, 0.23, 0.38], "at_50_°C_where_the_cycles_give_no_growth": {"left_on_each_nm2": {"Al(Me-amd)*": 3.2, "CO*": 3.1, "C2H2*": 0.92, "Rh*": 0.11}, "most_limiting_step": "CO* → CO(g), in the dose and purge of Rh(Me-amd)(CO)2. Its barrier on the bare face is 1.52 eV. Made ten times faster both ways, it raises the growth a few cycles later from 0.089 to 0.28, the most of 7 tried that pile up no residue. Over the last 20 of 200 more cycles the mean growth is 0.28 with that haste, and 0.09 without."}}, "rev-vdW-DF2, if every adsorbate crowds every other": {"50 °C": "no growth of RhAl", "75 to 150 °C": "no growth of RhAl, with solid C favoured", "175 to 600 °C": "unlimited growth, off the film's composition, with solid C favoured", "625 to 650 °C": "unlimited growth, with solid C favoured"}}, "one_simulated_cycle": {"about": "Cycle 100 of rev-vdW-DF2's simulation at 75 °C, on each nm². Only the largest amounts are given.", "doses": [{"dose": "Rh(Me-amd)(CO)2", "gases_given_off_less_taken_up": {"CO(g)": 0.28, "Rh(Me-amd)(CO)2(g)": -0.16, "CH3NC(CH3)NCH2(g)": 0.15, "H2(g)": 0.042}, "left_after_its_purge": {"Al(CH3)*": 7.1, "Rh(CO)2*": 3.4, "H*": 0.18, "CN*": 0.098}, "change_in_solids": {"Rh(s)": 0.069}}, {"dose": "Al(CH3)3", "gases_given_off_less_taken_up": {"H2(g)": 0.034, "CO(g)": 0.034, "CH4(g)": 0.0054}, "left_after_its_purge": {"Al(CH3)*": 7.1, "Rh(CO)2*": 3.3, "CO*": 0.17, "CN*": 0.1, "H*": 0.098}, "change_in_solids": {"Rh(s)": 0.088}}], "atoms_still_piling_up_in_each_cycle": {"H": 0.0084}}, "simulated_window_up_to_400_°C": {"rev-vdW-DF2": "none", "r²SCAN+rVV10": "none", "optB88-vdW": "none", "RPBE": "none", "agreement": "No functional has one.", "rev-vdW-DF2, if every adsorbate crowds every other": "none"}}